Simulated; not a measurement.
{"series": "Capture at the levels of W_i in zinc-blende GaAs", "what_changes": "the charge", "about": "These values are gathered from the members' own records, and the series may have further members that aren't given here. A pair of members is compared in the methods that have both. The methods disagree on it if two put it in opposite orders, each by more than any stated margin, and it's otherwise too close to tell if one is within that margin. Signs are counted likewise. A percentage is null where the mean size is within the margin. Agreement between methods doesn't show that they're right.", "quantities": [{"quantity": "the level above the valence band, in eV", "methods_and_checks": ["DFT, in supercells of 120 to 224 sites, with the screened hybrid HSE06, r²SCAN with 1/ε∞ of exact exchange (DD-r²SCAN), the middle-range hybrid HISS and plain r²SCAN. Each has its own band edges and its own curves, along the line between the two charges' minima. A small v is a vacancy. HSE06's levels passed their lab check, missing 55 measured ones, mostly in Si, Ge and GaN, by 0.13 eV on average (10% of the gap), while HISS's and r²SCAN's failed it. HSE06's differences within a host missed by 0.14 eV, nearly their own mean size, its only three in oxides were about 0.4 eV too shallow, and no gate oxide or silicon nitride was checked."], "members": [{"member": "(+3/+2)", "note": "It's outside the gap in r²SCAN.", "HSE06": 0.02, "DD-r²SCAN": 0.02}, {"member": "(+2/+1)", "HSE06": 0.47, "DD-r²SCAN": 0.46, "HISS": 0.66, "r²SCAN": 0.26}, {"member": "(+1/0)", "HSE06": 0.94, "DD-r²SCAN": 0.92, "HISS": 1.17}]}, {"quantity": "the mean of the two charges' relaxation energies, in eV", "methods_and_checks": ["DFT, in supercells of 120 to 224 sites, with the screened hybrid HSE06, r²SCAN with 1/ε∞ of exact exchange (DD-r²SCAN), the middle-range hybrid HISS and plain r²SCAN. Each has its own band edges and its own curves, along the line between the two charges' minima. A small v is a vacancy. These missed their lab check: 20 in HSE06, mostly in GaN, were too large by 0.17 eV on average (53% of their mean), as an offset and not a factor, though changes within a host were good to 28%."], "members": [{"member": "(+3/+2)"}, {"member": "(+2/+1)"}, {"member": "(+1/0)"}]}, {"quantity": "the classical barrier to capturing an electron, in eV, where the level is in the gap and the curves give one under 2.5", "methods_and_checks": ["DFT, in supercells of 120 to 224 sites, with the screened hybrid HSE06, r²SCAN with 1/ε∞ of exact exchange (DD-r²SCAN), the middle-range hybrid HISS and plain r²SCAN. Each has its own band edges and its own curves, along the line between the two charges' minima. A small v is a vacancy. These missed their lab check: half of 16 in HSE06 were 0.12 to 2.3 eV where the measured activation energy is under 0.09, so a high one doesn't show that the real capture is slow."], "members": [{"member": "(+3/+2)", "note": "HSE06's, DD-r²SCAN's and HISS's rest on an extended curve."}, {"member": "(+2/+1)", "note": "HSE06's, DD-r²SCAN's, HISS's and r²SCAN's rest on an extended curve."}, {"member": "(+1/0)", "r²SCAN": 0.01}]}, {"quantity": "the classical barrier to capturing a hole, in eV, where the level is in the gap and the curves give one under 2.5", "methods_and_checks": ["DFT, in supercells of 120 to 224 sites, with the screened hybrid HSE06, r²SCAN with 1/ε∞ of exact exchange (DD-r²SCAN), the middle-range hybrid HISS and plain r²SCAN. Each has its own band edges and its own curves, along the line between the two charges' minima. A small v is a vacancy. These missed their lab check: half of 16 in HSE06 were 0.12 to 2.3 eV where the measured activation energy is under 0.09, so a high one doesn't show that the real capture is slow."], "members": [{"member": "(+3/+2)", "HSE06": 0.03, "DD-r²SCAN": 0.03, "HISS": 0.0}, {"member": "(+2/+1)", "note": "HSE06's, DD-r²SCAN's, HISS's and r²SCAN's rest on an extended curve.", "r²SCAN": 0.02}, {"member": "(+1/0)", "note": "HSE06's, DD-r²SCAN's, HISS's and r²SCAN's rest on an extended curve."}]}]}